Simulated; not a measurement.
{"formula": "Nb2Se9", "space_group": "P-1", "property": "surface energy and band edges", "of": {"face": "(1 -1 0)", "termination": "Se, with Se at 0.52 Å and Se at 0.88 Å beneath it as cut"}, "method": {"name": "r²SCAN+rVV10 on a slab, with HSE06 for the band edges that are marked so", "program": "dft", "known_error": "In our tests on ten faces, ionisation energies were on average 0.4 eV off in HSE06 and 0.8 in r²SCAN, and up to 1.1 and 1.7 too low (MgO), and seven faces' affinities 0.3 and 0.4 eV off on average, and up to 0.9 and 1.2; the surface energy is untested."}, "notes": ["Layers, chains or molecules can stay where the learned potential left them, with forces under the limit, so the outer atoms' moves are unsure.", "The cut breaks no bond between nearest neighbours.", "The slab is bare and stoichiometric. A learned potential (PET-OMat) chose its cut and starting positions, from which r²SCAN+rVV10 relaxed it, with its middle held. A reconstruction may have been missed."], "caution": "Some of these results are doubtful; see the notes after them.", "structure": {"cell": {"a": 8.213, "b": 8.351, "c": 8.464, "alpha": 98.83, "beta": 94.66, "gamma": 91.96}, "sites": [["Nb", "2i", 0.0838, 0.1375, 0.1023], ["Nb", "2i", 0.4109, 0.4022, 0.3626], ["Se", "2i", 0.0515, 0.5936, 0.7793], ["Se", "2i", 0.0759, 0.8405, 0.1747], ["Se", "2i", 0.1089, 0.2878, 0.4146], ["Se", "2i", 0.1666, 0.0258, 0.8104], ["Se", "2i", 0.2303, 0.4265, 0.0884], ["Se", "2i", 0.311, 0.6824, 0.5046], ["Se", "2i", 0.4046, 0.0954, 0.1913], ["Se", "2i", 0.4646, 0.3039, 0.6445], ["Se", "2i", 0.4734, 0.6889, 0.917]], "relaxed_in": "r²SCAN+rVV10", "starting_structure": "a calculated one from the Materials Project", "slab": {"atoms": 66, "thickness_A": 17.8, "surface_cell": {"a": 8.46, "b": 11.51, "gamma": 80.3}}}, "values": {"surface_energy_J_per_m2": 0.18, "ionisation_energy_eV": 4.95, "electron_affinity_eV": 4.05, "ionisation_energy_hse06_eV": 5.26, "electron_affinity_hse06_eV": 3.78, "gap_at_face_eV": 0.9, "tensile_surface_stress_averaged_over_directions_N_per_m": 0.1, "outer_atoms_move_out_from_slab_middle_A": {"Se": 0.01}}, "ground_state": {"method": "r²SCAN+rVV10", "program": "dft", "energy_above_hull_meV_per_atom": 0, "magnetic_order": "none"}, "notes_on_the_results": {"notes": ["The surface stress isn't converged with thickness: a thinner slab gives 0.3 N/m.", "The remaining notes are on the crystal's structure and ground state.", "At its size, the gap in r²SCAN+rVV10 is typically 20 to 40% too narrow, by our tests, and can be under half the real one."]}, "run_times": {"this_property": ["The learned potential PET-OMat, first guess at the structure, which DFT may not use (22 atoms): 12 s on 4 vCPUs (AMD EPYC).", "The learned potential PET-OMat, screening and relaxations of candidate slabs, 3 runs (at most 128 atoms): from 1.7 min (1 face) to 9.1 min (15 faces) on 16 vCPUs (AMD EPYC), summing to 13 min.", "r²SCAN+rVV10 relaxation in a fixed cell, 6 runs (cell with vacuum): from 42 s (66 atoms, 9 k-points, 2 steps) to 87 s (66 atoms, 6 k-points, 8 steps) on 16 vCPUs (AMD EPYC), summing to 5.8 min.", "r²SCAN+rVV10 single point, 12 runs: from 17 s (44 atoms, 4 k-points, cell with vacuum) to 55 s (66 atoms, 12 k-points, cell with vacuum) on 16 vCPUs (AMD EPYC), summing to 6.3 min.", "r²SCAN+rVV10 single point with band energies, 5 runs: from 11 s (22 atoms, 36 k-points, bands at 1 k-point) to 2.9 min (66 atoms, 12 k-points, bands at 17 k-points, cell with vacuum) on 16 vCPUs, summing to 7.0 min.", "HSE06 single point with band energies (22 atoms, 24 k-points, bands at 3 k-points): 52 s on 32 vCPUs (AMD EPYC).", "HSE06 single point, 3 runs (44 atoms, 4 k-points, cell with vacuum): 19 to 95 min each on 32 vCPUs (AMD EPYC), summing to 3.4 h.", "Together these used 116 vCPU-hours.", "These runs were for 3 cuts of its faces together."]}}